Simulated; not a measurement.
{"formula": "Sb", "space_group": "R-3m", "property": "Seebeck coefficient against doping and temperature", "of": {"carriers": "holes"}, "method": {"name": "Boltzmann equation at a constant relaxation time, on r²SCAN's bands with spin–orbit coupling and without rVV10", "program": "The DFT code and BoltzTraP2 26.3.1", "known_error": "In our tests on six undoped semimetals at 300 K, it had the wrong sign in four, and missed the measured coefficients by 9 to 177 μV/K. Our only test on a doped crystal whose bands overlap by over 0.1 eV in r²SCAN was Cu₃SbSe₄, which is really a semiconductor, and there it missed measured coefficients by up to 340 μV/K."}, "notes": ["BoltzTraP2 interpolated the bands from 608 k-points that symmetry leaves distinct, and misses further points near the edges by about 47 meV.", "Each mass is that of one parabolic band with as many holes and the same conductivity or Seebeck coefficient. Those are of the holes alone, and count the undoped crystal's own among them.", "The values without an axis are for grains of all orientations side by side.", "While one sign of carrier conducts, the coefficient depends on how the relaxation time changes with energy, and not on its length. The second set of values has scattering in proportion to the density of states, which in doped crystals missed measurements by more, nearly always falling short, and sometimes had the wrong sign. Among undoped semimetals it had the measured sign in CoSi, NbP, NbAs and TaAs, but on r²SCAN's bands not in Fe₂VAl.", "Doping only moves the Fermi level in the static crystal's bands, which is crude at 10²¹ per cm³. Phonon drag and polarons are left out, and whether the crystal can be so doped or so heated isn't calculated."], "caution": "Some of these results are doubtful; see the notes after them.", "structure": {"cell": {"a": 4.328, "c": 11.342}, "sites": [["Sb", "6c", 0, 0, 0.2333]], "relaxed_in": "r²SCAN+rVV10", "starting_structure": "a measured one from the Crystallography Open Database"}, "values": {"seebeck_coefficient_microvolt_per_K": null}, "ground_state": {"method": "r²SCAN+rVV10", "program": "dft", "energy_above_hull_meV_per_atom": 0, "magnetic_order": "none"}, "notes_on_the_results": {"notes": ["The interpolation misses further points near the edges by about 47 meV, which is more than our check allows. So the figures are only a guide, and aren't counted as this crystal's values.", "The undoped crystal's own electrons and holes change the coefficient by 10 μV/K or more up to 10²⁰ per cm³ at 300 K, up to 10²⁰ at 600 K and up to 10²⁰ at 900 K, and the second set's often at heavier doping and lower temperature too. Those values, of which some even have their sign reversed, hang on the overlap, and on giving electrons and holes the same relaxation time. r²SCAN can close a real gap.", "The bands have an overlap of 0.27 eV, against an overlap of 0.33 eV without spin–orbit coupling. A narrow gap or an overlap can change much with the method, and these results with it.", "Within 0.3 eV of their top, the valence bands have maxima at a point near k = (0.21, 0, 0.66) (6 valleys). Here k is in the reciprocal axes of the conventional cell. Valleys with a barrier of under 15 meV between them count as one.", "If the real crystal has a gap, even HSE06 may leave it too narrow or closed, since the structure was relaxed without one, which can move the bonds that set it.", "The undoped values hang on the overlap, and the coefficient above all on the assumption that electrons and holes have the same relaxation time. At 600 and 900 K the two sets disagree even in its sign, so the bands alone don't settle it.", "The highest power factor is sought among the dopings of 10¹⁷ to 10²¹ per cm³ that give the coefficient the carriers' own sign, and leave the Fermi level within 0.5 eV of the overlap. At 300, 600 and 900 K it is still rising at one of those limits. At 300, 600 and 900 K its coefficient is under 100 μV/K in size, so the carriers' own conduction of heat would leave a poor thermoelectric."]}, "run_times": {"this_property": ["r²SCAN single point, 3 runs (2 atoms): from 1 s (162 k-points) to 8 s (15×15×15 k-mesh) on 4 vCPUs (AMD EPYC), summing to 11 s.", "r²SCAN single point with band energies, 4 runs (2 atoms, 9×9×9 k-mesh): from 3 s (bands at 46 k-points) to 19 s (bands at 1,315 k-points) on 4 vCPUs (AMD EPYC), summing to 32 s.", "r²SCAN+SOC single point with band energies (2 atoms, 1,024 k-points, bands at 85 k-points): 34 s on 4 vCPUs (Intel Xeon).", "r²SCAN+SOC single point with band energies, 2 runs (2 atoms, 1,024 k-points): 19 s (bands at 272 k-points) and 24 s (bands at 283 k-points) on 16 vCPUs (AMD EPYC).", "BoltzTraP2, band interpolation and Boltzmann transport (2 atoms, 5 bands, 608 irreducible k-points): 9 s on 4 vCPUs (AMD EPYC).", "BoltzTraP2, band interpolation and search for valleys (2 atoms, 5 bands, 608 irreducible k-points): 7 s on 4 vCPUs (AMD EPYC).", "Together these used 18 vCPU-minutes."]}}